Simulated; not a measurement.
{"formula": "NaAgCoBr4", "space_group": "I-4", "property": "magnetic ground state among collinear orders", "method": {"name": "r²SCAN+U+rVV10 (U = 2.3 eV on Co)", "program": "dft", "known_error": "On oxides and halides with a U in our tests, it told rightly whether a magnet has a net moment or is an antiferromagnet in 158 of 184, missed measured ordered moments by 0.3 μB on average, and gave an order to 10 of 11 that really have none. Its competing phases and elements may have used any of our builds. Put on one zero, their energies agreed within 0.13 meV per atom in nine of ten, but about one magnetic run in fifty ended in another state."}, "notes": ["The moments are spins alone, and a site's is that within a sphere whose radius is about 0.4 of its atom's shortest bond.", "In our tests on five chlorides and bromides, the gap in r²SCAN with a U was up to 1.5 eV too narrow."], "caution": "Some of these results are doubtful; see the notes after them.", "structure": {"cell": {"a": 6.915, "c": 8.651}, "sites": [["Na", "2a", 0, 0, 0], ["Ag", "2b", 0, 0, 0.5], ["Co", "2c", 0, 0.5, 0.25], ["Br", "8g", 0.2233, 0.2604, 0.3538]], "relaxed_in": "r²SCAN+U+rVV10 (U = 2.3 eV on Co)", "starting_structure": "a calculated one from the Alexandria database"}, "values": {"magnetic_order": "ferromagnetic", "kind_of_order_is_decided_in_this_method": false, "net_moment_μB_per_formula_unit": 3.0, "magnetisation_T": 0.17, "site_moments_μB": {"Co": 2.61, "Br": 0.04}, "list_of_orders": [{"order": "parallel spins", "energy_meV_per_magnetic_atom": 0}, {"order": "spins opposed in half of the Co–Co pairs at 6.53 Å and all at 6.92 Å", "energy_meV_per_magnetic_atom": 0.0}, {"order": "spins opposed in half of the Co–Co pairs at 6.53 Å and half at 6.92 Å", "energy_meV_per_magnetic_atom": 0.1}, {"order": "spins opposed in all of the Co–Co pairs at 6.53 Å and none at 6.92 Å", "energy_meV_per_magnetic_atom": 0.7}]}, "ground_state": {"method": "r²SCAN+U+rVV10", "program": "dft", "energy_above_hull_meV_per_atom": 81}, "notes_on_the_results": {"notes": ["By their coarse meshes of k-points, the list's energies can be several meV off.", "The lowest orders that were compared lie within 1 meV per magnetic atom of each other, so in this method the crystal would order only below about 10 K, if at all, unless other pairs of spins couple more strongly.", "The crystal's relaxation moved far from the starting structure.", "The magnetic order is undecided, since the lowest states are too close to rank with confidence. One of them has opposed spins and no net moment, and the values are for another.", "This is the lowest state found from eight collinear starts. The list's distances and energies, per Co, are from rougher runs with fewer k-points, on the structure relaxed from parallel spins. With the full k-points, and relaxed only where that promised a gain, the best other state lies within 0.1 meV per Co of it. The gap depends on the order: in r²SCAN+U+rVV10 and on the same k-points, another state, with opposed spins and no net moment, has a gap that is 0.06 eV wider. The list leaves out the state without moments, which lies at +3073.", "The electrons with a U may settle in several states, and this is the lowest that a search found in this cell."]}}